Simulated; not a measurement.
{"formula": "Sn2P2Se6", "space_group": "P2_1/c", "property": "point defect", "of": {"defect": "S on Se's site", "site": ["Se", "4e", 0.1048, 0.1881, 0.9412]}, "method": {"name": "r²SCAN+rVV10 supercell at one k-point, searched from several starting structures in PBEsol, corrected for its size, and set against HSE06's band edges", "program": "VASP 6.6.1, with our DFT code for the band edges and the permittivity, and pydefect 0.10.1 for the correction"}, "notes": ["Charges from +2 to −2 were calculated, in a supercell of 60 atoms whose images lie 10.3 Å apart. There, at one mean-value k-point, away from Γ, VASP relaxed 18 defect structures with PBEsol, and then, with r²SCAN+rVV10, the best at each charge that the defect held. A relaxation stops, often at its first step in the second functional, once it is predicted to gain under 4 meV more in the first or 8 meV in the second, and that gain is counted. One that runs out of steps may have up to 50 meV left. The size correction (after Kumagai and Oba) uses a static permittivity of 29 to 60 by axis. Of three sites it is on the one that is lowest at a charge of 0, by 0.06 and 0.12 eV in PBEsol. Its other charges were started only there, and on another site its levels may differ.", "The remaining notes are on the crystal's structure and ground state.", "The gap in r²SCAN+rVV10 is typically 20 to 30% too narrow, by our tests."], "caution": "Some of these results are doubtful; see the notes after them.", "structure": {"cell": {"a": 6.852, "b": 7.673, "c": 11.909, "beta": 124.36}, "sites": [["Sn", "4e", 0.2482, 0.128, 0.2891], ["P", "4e", 0.1224, 0.6062, 0.0673], ["Se", "4e", 0.1048, 0.1881, 0.9412], ["Se", "4e", 0.2912, 0.6985, 0.9646], ["Se", "4e", 0.3783, 0.0065, 0.7669]], "relaxed_in": "r²SCAN+rVV10", "starting_structure": "a measured one from the Crystallography Open Database"}, "values": {"host_band_gap_eV": 1.71, "stable_charges": [0, -2], "further_charges_may_be_stable": true, "transition_levels": [{"charges": "0/-2", "above_valence_band_eV": 1.63, "below_conduction_band_eV": 0.08}], "formation_energy_with_fermi_level_at_valence_band_top_eV": {"0": -0.06, "-2": 3.2}, "formation_energy_with_fermi_level_in_mid_gap_eV": -0.06, "growth_for_these_energies": {"favours_the_defect": "most", "chemical_potentials_from_elements_at_0_K_eV": {"S": -0.4, "Se": -0.2}, "in_equilibrium_with": ["the phases into which the crystal would decompose, in its place", "solid SnP₂Se₆ (structure by analogy)", "solid SnP₂S₆ from the Materials Project"]}}, "ground_state": {"method": "r²SCAN+rVV10", "program": "our DFT code", "energy_above_hull_meV_per_atom": 12, "magnetic_order": "none"}, "notes_on_the_results": {"notes": ["Aligned by the mean electrostatic potential, HSE06's valence-band top lies 0.19 eV below r²SCAN+rVV10's, and its conduction-band bottom 0.17 eV above r²SCAN+rVV10's, whose gap is 1.35 eV with the supercell's settings. These values leave out spin–orbit coupling, which narrows the ground state's gap by 0.03 eV. Unless it is said below, a deep level stays put while those edges move, so its depth changes by that edge's shift.", "The level (0/−2) is where those two charges cross, but the charge −1 may be stable between them, since its hole might trap itself in so polar a crystal, and no distortion that would trap it was calculated. The charge of 0 may not be stable at all, since the state at a charge of −1 may lie lower.", "At a charge of 0, it has 1 P at 2.01 Å, where Se had 1 P at 2.18 Å. At a charge of −2, it has 3 Sn at 2.55 to 2.68 Å, where Se had 1 P at 2.18 Å (of which 1 P is now 3.13 Å away), and lies 0.8 Å off the site, and 3 Sn atoms have moved 0.7 to 0.9 Å towards the defect's site.", "These energies put the crystal 12 meV per atom above its competing phases of other formulas, which is within the functional's error, so it is taken as level with them, which narrows the chemical potentials' range or fixes them.", "These further numbers aren't settled. With a calculated band mass of 0.65 free-electron masses, a hydrogen-like model would bind the hole at a charge of −1 by roughly 0.021 eV.", "With the Fermi level less than 0.11 eV below the conduction-band bottom its energy is below zero, so it would form until it had pushed the Fermi level back. When neutral it costs about nothing, so it mixes freely with the host.", "The level (0/−2) lies inside r²SCAN's own conduction band, and would leave the gap if it moved with that edge to HSE06's. The level (0/−2) lies so near the conduction-band bottom that the charge −2 may not be stable. An electron that might trap itself beside it wasn't sought. Only the nearest neighbours are listed, so longer bonds may be left out.", "Another form of this crystal is 2 meV per atom lower, so this one may be unstable to a distortion that this supercell can't hold."], "on_the_method": {"known_error": "This sort of defect wasn't checked systematically, but donors' levels deeper than 0.1 eV were 0.4 eV from measured ones on average, and anion vacancies' 0.6 eV; formation energies were 0.5 eV off for Schottky and Frenkel pairs, nearly all in halides, and a like calculation of neutral oxygen vacancies was 0.8 eV off."}}, "run_times": {"this_property": ["Our DFT code, r²SCAN single point (20 atoms, 24 k-points): 20 s on 4 vCPUs (AMD EPYC).", "Our DFT code, r²SCAN single point (20 atoms, 72 k-points): 13 s on 16 vCPUs (AMD EPYC).", "Our DFT code, r²SCAN single point with band energies, 3 runs (20 atoms, 24 k-points): from 14 s (bands at 44 k-points) to 22 s (bands at 71 k-points) on 16 vCPUs (AMD EPYC), summing to 52 s.", "Our DFT code, HSE06 single point with band energies (20 atoms, 36 k-points, bands at 6 k-points): 5.8 min on 32 vCPUs (AMD EPYC).", "Our DFT code, r²SCAN single point with band energies (20 atoms, 36 k-points, bands at 4 k-points): 24 s on 4 vCPUs (AMD EPYC).", "Our DFT code, r²SCAN DFPT Γ-point phonons, permittivity and Born charges with their ground state (20 atoms, 36 k-points, further k-points of its own for the field's response): 3.4 min on 16 vCPUs (AMD EPYC).", "Our DFT code, r²SCAN DFPT Γ-point phonons with their ground state (20 atoms, 120 k-points): 3.2 min on 16 vCPUs (AMD EPYC).", "pydefect, finite-size charge corrections, 13 runs: 2 to 3 s each on 4 vCPUs, summing to 32 s.", "Its runs, timed or not, include those on the perfect crystal, and any on an element, but not those behind its hull of competing phases."]}}